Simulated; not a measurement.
{"material": "amorphous SiO₂/largely crystalline HfO₂ with an oxide layer of 50% Al and 50% Ho, at 10.9×10¹⁴ cations/cm²", "family": "thinner and thicker dipole layers between amorphous silica and largely crystalline hafnia", "design": {"dopant": "Al", "codopant": "Ho", "share": 50, "cations": 12}, "added_cations_1e14_per_cm2": {"Al": 5.44, "Ho": 5.44}, "method": "Learned potentials made this structure. NEP89 quenched the two films, and PET-MAD relaxed them, and then, with every mass set to 25 u, melted the middle of the stack at 5000 K, held it at 3200 K for 4.5 ps, cooled it to 1400 K in 9 ps and then to 100 K, and relaxed it. r²SCAN in our DFT code at 500 eV (PAW, Γ point, dipole correction) then relaxed it for up to 12 steps, towards 0.12 eV/Å. Atoms tagged 0 stayed where the potentials put them, and those tagged 2 moved as one body. The undoped stacks' and crystalline oxides' values were calculated beforehand in our DFT code, with the same PAW files. A threshold shift is the vacuum step of a blank, which is the same stack with a layer of HfO₂, less this stack's. The learned potential is poor for open 4f shells, so it melted Y in place of Ho, and only the DFT relaxation tells the two apart. There Ho is trivalent, with its 4f electrons held in the core, so their levels are left out of the gap. The blank's layer has as many cations as this one. What HSE06 adds to the blank is taken from a blank with eight. No cell was tested for whether bonds still join the silica to the hafnia.", "check_against_measurements": "At this dose the method failed its check. With La, Al and Y, mean shifts from the blank were 0.37 V off, where predicting no shift gives 0.29, though the three came out in the measured order. From the stack with no layer, which wasn't the check's zero, they were 0.20 V off. The measured values were interpolated or scaled from other doses, and the other elements and quantities are unchecked at this one. Measured with Al alone, in other stacks: +40 mV for each 10¹⁴/cm² (Suarez-Segovia et al., IEEE Electron Device Letters), and +0.12 V for 0.56 nm of its oxide (Zheng et al., IEEE Transactions on Electron Devices, 2022). No measured shift was compared for Ho.", "limits": "There is no silicon channel, gate metal or fixed charge, and the layer was put at the interface by hand. The potentials have no explicit long-range electrostatics. PET-MAD's energies favour large dipoles more than r²SCAN's do, so it probably exaggerates differences between layers. The slab's free faces can set its gap. The melt's height is fixed by an assumed volume for each oxide, which the added thickness mostly repeats.", "note": "This is one small glass. Its step scatters from glass to glass by 0.6 to 1.2 V, depending on the layer, so only the mean of many is a prediction. A state's shares are as our DFT code divides it among the atoms, and another division would give other shares.", "caution": "Some of these results are doubtful; see the notes after them.", "zero_of_the_shifts": "The blank only adds HfO₂ to HfO₂, which should shift nothing, yet its vacuum step lies 0.41 ± 0.05 V from that of the stack with no layer, for an unknown cause. So the zero of these shifts is unsure by about that much, and those from the blank were mostly more negative than the measured ones. This layer's mean shift is negative from the blank and positive from the stack with no layer, so the calculation doesn't show which way it moves a threshold.", "threshold_shift_of_all_cells_V": {"mean": -0.282, "standard_error": 0.087, "cells": 128, "mean_from_the_stack_with_no_layer": 0.128}, "r2SCAN": {"vacuum_step_hafnia_less_silica_eV": -2.9, "slab_gap_eV": 3.081, "highest_filled_state_shares": {"O": 0.94, "Si": 0.03, "Hf": 0.0, "Al": 0.01, "Ho": 0.02}, "lowest_empty_state_shares": {"O": 0.4, "Si": 0.0, "Hf": 0.59, "Al": 0.0, "Ho": 0.01}, "threshold_shift_V": 0.918, "largest_force_left_eV_per_angstrom": 0.052, "dopants": {"Al": {"effective_coordination_number": 4.03, "oxygen_bond_angstrom": 1.788, "share_of_its_oxygens_on_Si": 0.52, "share_of_its_oxygens_on_Hf": 0.43}, "Ho": {"effective_coordination_number": 5.35, "oxygen_bond_angstrom": 2.266, "share_of_its_oxygens_on_Si": 0.48, "share_of_its_oxygens_on_Hf": 0.48}}, "Si_O_Si_bridges": 37, "oxygens_on_one_Si": 22, "O_O_bonds": 0}, "structure_from_the_learned_potentials": {"cell_angstrom": [10.5, 10.5, 30.0], "elements": "O O O O Si O Si O O O O O Si O O Si Si Si O Si Si O O O Si O Si O O Si O O O Si O O O O O Si Si O O Si O O O O O Si Si O O O O O O Si Si O Si O O O Si Si O O Si O O Si O O Hf Hf O O O O O O O O O Hf Hf O Hf O Hf Hf Hf Hf O O Hf O Hf O O O O O O O O Hf Hf O Hf Hf Hf O O O Hf O O O O O O Hf O Hf O O O O O O Hf Hf O O O Hf O O O O Hf Hf O O O O O O O Al Al O Al Al Al O Ho O Ho O Ho O O O Ho Ho Al Ho O O O O", "tags": "101100001101111010111001000011101101111100010001011101000000111001010010112112121122211212111222212212111212222211222221211211111212212111122212111111111111111111111111111111", "positions_angstrom": [[0.841, 9.306, 9.976], [8.443, 6.073, 7.773], [4.371, 8.017, 10.278], [2.774, 3.829, 16.074], [9.724, 2.888, 8.255], [2.887, 0.908, 7.959], [4.263, 3.494, 6.927], [10.034, 6.24, 5.764], [1.8, 1.413, 14.698], [3.918, 0.646, 13.355], [4.219, 4.968, 6.26], [9.672, 6.486, 10.186], [3.722, 1.715, 9.174], [1.903, 6.807, 10.3], [0.156, 7.963, 12.113], [7.697, 0.242, 5.784], [0.927, 3.858, 12.58], [8.454, 5.959, 6.14], [7.979, 2.529, 11.552], [0.507, 6.709, 11.108], [5.86, 8.482, 10.827], [3.634, 6.554, 8.122], [2.22, 6.694, 5.958], [6.062, 3.539, 15.205], [1.938, 1.7, 6.873], [7.77, 4.581, 5.55], [6.352, 8.117, 6.044], [4.83, 7.526, 5.9], [5.574, 3.428, 11.531], [9.414, 1.847, 11.102], [7.628, 4.639, 9.924], [3.028, 2.708, 6.171], [8.918, 8.831, 8.926], [8.878, 5.457, 9.212], [8.655, 2.882, 7.067], [9.36, 1.859, 9.478], [9.394, 0.287, 11.702], [6.635, 7.092, 11.173], [3.183, 2.263, 10.644], [7.146, 3.926, 11.326], [7.491, 9.409, 8.427], [9.236, 10.458, 5.341], [0.541, 7.594, 7.858], [2.385, 0.336, 13.594], [6.641, 9.567, 5.312], [3.904, 3.24, 8.519], [10.012, 4.357, 8.889], [6.667, 9.461, 9.806], [6.643, 8.289, 7.627], [3.485, 6.711, 9.761], [6.681, 6.406, 12.662], [1.521, 0.268, 12.259], [7.672, 0.173, 7.419], [0.176, 2.8, 11.565], [0.144, 10.117, 7.626], [0.609, 8.67, 5.457], [5.844, 3.1, 6.756], [0.024, 8.908, 8.706], [0.727, 7.261, 6.258], [7.322, 1.73, 5.232], [6.612, 10.477, 17.283], [0.464, 5.435, 12.199], [3.991, 5.364, 10.435], [1.306, 0.767, 5.701], [0.179, 10.134, 5.995], [6.893, 2.119, 15.068], [0.671, 2.4, 7.674], [8.379, 2.77, 15.43], [3.73, 6.478, 6.524], [7.495, 7.1, 5.498], [5.003, 0.904, 9.644], [7.357, 3.101, 6.139], [7.555, 5.847, 20.479], [2.61, 3.31, 19.536], [7.449, 7.179, 24.34], [0.928, 3.873, 20.518], [10.261, 9.026, 21.147], [8.597, 1.929, 24.767], [7.987, 4.237, 18.643], [8.923, 3.68, 22.954], [2.329, 5.865, 17.847], [0.976, 9.235, 16.707], [3.347, 5.425, 24.765], [0.949, 3.676, 22.762], [0.91, 8.928, 24.72], [1.025, 0.216, 20.71], [0.95, 4.783, 16.797], [8.598, 8.927, 24.768], [7.71, 4.434, 16.689], [6.198, 3.681, 22.755], [5.343, 7.443, 16.987], [6.256, 10.451, 20.591], [0.812, 7.231, 20.579], [7.449, 3.679, 24.341], [3.353, 8.932, 24.764], [6.156, 8.93, 24.709], [4.789, 8.931, 23.234], [10.092, 5.386, 21.113], [10.04, 8.929, 23.245], [3.352, 1.929, 24.764], [7.114, 8.603, 19.707], [3.668, 3.679, 22.947], [2.986, 1.182, 17.398], [6.014, 9.422, 12.171], [2.808, 0.542, 19.906], [3.673, 7.18, 22.954], [2.144, 5.633, 20.639], [4.788, 1.931, 23.234], [7.452, 0.178, 24.341], [0.908, 1.93, 24.722], [10.04, 1.93, 23.247], [2.202, 3.678, 24.344], [4.059, 1.92, 19.044], [5.234, 1.812, 20.835], [8.921, 7.182, 22.949], [6.152, 5.43, 24.712], [2.202, 7.179, 24.345], [6.199, 7.178, 22.753], [0.951, 7.182, 22.761], [9.724, 7.254, 19.254], [3.672, 0.182, 22.948], [4.929, 5.378, 21.051], [4.213, 6.562, 15.645], [2.207, 0.178, 24.346], [5.636, 0.374, 18.614], [6.044, 7.15, 20.605], [4.979, 6.751, 18.875], [0.18, 2.009, 21.024], [0.078, 4.573, 18.809], [0.904, 5.433, 24.713], [0.247, 10.434, 18.927], [8.594, 5.432, 24.764], [4.786, 5.428, 23.236], [2.229, 9.79, 18.14], [6.156, 1.932, 24.708], [5.036, 8.907, 21.167], [1.987, 8.564, 19.774], [3.583, 5.238, 19.254], [8.137, 0.361, 20.369], [8.925, 0.179, 22.955], [0.951, 0.178, 22.765], [6.2, 0.178, 22.755], [8.978, 9.386, 19.271], [10.036, 5.432, 23.24], [7.645, 7.338, 13.585], [8.151, 10.19, 17.665], [9.42, 5.229, 16.185], [9.734, 0.586, 14.725], [5.006, 3.719, 18.79], [0.5, 2.72, 16.553], [1.13, 6.11, 15.249], [0.39, 9.696, 11.573], [2.177, 2.197, 16.19], [3.584, 8.641, 17.31], [10.097, 2.284, 15.052], [3.778, 3.839, 11.155], [0.26, 9.74, 15.17], [5.251, 5.969, 13.203], [6.507, 3.869, 20.422], [1.91, 9.417, 14.348], [5.303, 1.034, 11.802], [2.595, 3.951, 12.614], [8.009, 9.662, 13.546], [6.15, 9.178, 16.443], [9.658, 8.511, 14.622], [7.577, 4.998, 12.49], [9.698, 6.412, 14.145], [2.407, 7.737, 15.679], [9.076, 5.534, 19.504], [4.236, 4.666, 14.541], [6.758, 6.103, 16.648], [6.431, 1.324, 16.413], [0.171, 3.617, 13.991], [6.857, 1.145, 13.793]]}, "structure_after_r2SCAN": {"cell_angstrom": [10.5, 10.5, 30.0], "elements": "O O O O Si O Si O O O O O Si O O Si Si Si O Si Si O O O Si O Si O O Si O O O Si O O O O O Si Si O O Si O O O O O Si Si O O O O O O Si Si O Si O O O Si Si O O Si O O Si O O Hf Hf O O O O O O O O O Hf Hf O Hf O Hf Hf Hf Hf O O Hf O Hf O O O O O O O O Hf Hf O Hf Hf Hf O O O Hf O O O O O O Hf O Hf O O O O O O Hf Hf O O O Hf O O O O Hf Hf O O O O O O O Al Al O Al Al Al O Ho O Ho O Ho O O O Ho Ho Al Ho O O O O", "tags": "101100001101111010111001000011101101111100010001011101000000111001010010112112121122211212111222212212111212222211222221211211111212212111122212111111111111111111111111111111", "positions_angstrom": [[0.815, 9.28, 9.998], [8.443, 6.073, 7.773], [4.312, 8.107, 10.234], [2.537, 4.079, 15.926], [9.724, 2.888, 8.255], [2.887, 0.908, 7.959], [4.263, 3.494, 6.927], [10.034, 6.24, 5.764], [1.593, 1.54, 14.574], [3.797, 0.757, 13.393], [4.219, 4.968, 6.26], [9.665, 6.534, 10.137], [3.703, 1.723, 9.175], [1.907, 6.836, 10.284], [0.109, 7.96, 12.096], [7.697, 0.242, 5.784], [0.878, 3.925, 12.54], [8.454, 5.959, 6.14], [8.063, 2.692, 11.626], [0.499, 6.744, 11.046], [5.789, 8.606, 10.773], [3.634, 6.554, 8.122], [2.22, 6.694, 5.958], [5.841, 3.876, 14.974], [1.938, 1.7, 6.873], [7.77, 4.581, 5.55], [6.352, 8.117, 6.044], [4.83, 7.526, 5.9], [5.582, 3.492, 11.518], [9.412, 1.908, 11.107], [7.62, 4.704, 9.936], [3.028, 2.708, 6.171], [8.916, 8.839, 8.936], [8.881, 5.469, 9.197], [8.655, 2.882, 7.067], [9.33, 1.885, 9.49], [9.332, 0.343, 11.704], [6.577, 7.218, 11.1], [3.192, 2.314, 10.658], [7.148, 4.02, 11.349], [7.491, 9.409, 8.427], [9.236, 10.458, 5.341], [0.541, 7.594, 7.858], [2.259, 0.43, 13.551], [6.641, 9.567, 5.312], [3.904, 3.24, 8.519], [10.012, 4.357, 8.889], [6.66, 9.538, 9.783], [6.643, 8.289, 7.627], [3.482, 6.761, 9.74], [6.579, 6.563, 12.591], [1.476, 0.286, 12.174], [7.672, 0.173, 7.419], [0.226, 2.802, 11.541], [0.144, 10.117, 7.626], [0.609, 8.67, 5.457], [5.844, 3.1, 6.756], [0.024, 8.908, 8.706], [0.727, 7.261, 6.258], [7.322, 1.73, 5.232], [6.305, 10.861, 17.046], [0.41, 5.467, 12.108], [4.003, 5.429, 10.434], [1.306, 0.767, 5.701], [0.179, 10.134, 5.995], [6.644, 2.434, 14.879], [0.671, 2.4, 7.674], [8.133, 3.037, 15.281], [3.73, 6.478, 6.524], [7.495, 7.1, 5.498], [4.953, 0.891, 9.673], [7.357, 3.101, 6.139], [7.252, 6.251, 20.216], [2.31, 3.707, 19.282], [7.165, 7.591, 24.08], [0.633, 4.271, 20.257], [9.958, 9.418, 20.89], [8.313, 2.341, 24.508], [7.693, 4.605, 18.413], [8.639, 4.093, 22.695], [2.011, 6.236, 17.556], [0.69, 9.461, 16.641], [3.063, 5.838, 24.506], [0.666, 4.088, 22.503], [0.626, 9.34, 24.461], [0.705, 0.636, 20.448], [0.664, 5.002, 16.548], [8.314, 9.339, 24.509], [7.445, 4.778, 16.447], [5.914, 4.093, 22.496], [5.112, 7.819, 16.721], [5.996, 10.84, 20.337], [0.504, 7.633, 20.326], [7.166, 4.091, 24.082], [3.069, 9.345, 24.505], [5.873, 9.342, 24.45], [4.505, 9.343, 22.975], [9.791, 5.786, 20.855], [9.757, 9.342, 22.986], [3.068, 2.342, 24.504], [6.825, 8.986, 19.42], [3.385, 4.091, 22.688], [2.775, 1.487, 17.209], [5.906, 9.558, 12.117], [2.511, 0.962, 19.719], [3.389, 7.592, 22.695], [1.842, 6.037, 20.359], [4.504, 2.343, 22.975], [7.168, 0.59, 24.082], [0.624, 2.343, 24.463], [9.756, 2.342, 22.987], [1.918, 4.09, 24.085], [3.771, 2.308, 18.824], [4.977, 2.22, 20.583], [8.638, 7.594, 22.69], [5.868, 5.842, 24.452], [1.918, 7.591, 24.086], [5.915, 7.59, 22.494], [0.667, 7.594, 22.502], [9.431, 7.638, 18.985], [3.388, 0.594, 22.688], [4.628, 5.779, 20.793], [3.961, 6.89, 15.451], [1.923, 0.591, 24.087], [5.346, 0.727, 18.389], [5.745, 7.556, 20.322], [4.696, 7.11, 18.606], [-0.14, 2.427, 20.788], [-0.224, 4.949, 18.564], [0.621, 5.846, 24.454], [-0.045, 10.844, 18.68], [8.311, 5.844, 24.505], [4.502, 5.841, 22.977], [2.009, 10.14, 17.946], [5.872, 2.344, 24.449], [4.763, 9.307, 20.915], [1.715, 8.965, 19.594], [3.286, 5.628, 18.985], [7.879, 0.707, 20.128], [8.641, 0.591, 22.696], [0.667, 0.59, 22.506], [5.916, 0.59, 22.496], [8.705, 9.771, 18.982], [9.752, 5.844, 22.981], [7.492, 7.54, 13.517], [7.855, 10.606, 17.411], [9.172, 5.5, 15.932], [9.485, 0.787, 14.656], [4.711, 4.114, 18.553], [0.267, 2.926, 16.421], [0.925, 6.27, 14.997], [0.303, 9.713, 11.565], [1.943, 2.448, 15.987], [3.359, 8.973, 17.165], [9.818, 2.482, 14.954], [3.782, 3.904, 11.125], [0.064, 9.966, 15.059], [5.137, 6.14, 13.094], [6.193, 4.289, 20.16], [1.735, 9.557, 14.335], [5.147, 1.135, 11.816], [2.555, 4.054, 12.597], [7.829, 9.86, 13.487], [5.894, 9.567, 16.171], [9.517, 8.728, 14.445], [7.513, 5.166, 12.484], [9.561, 6.652, 13.868], [2.077, 7.881, 15.707], [8.771, 5.921, 19.247], [3.983, 4.973, 14.397], [6.532, 6.468, 16.471], [6.082, 1.73, 16.234], [0.052, 3.742, 13.922], [6.662, 1.38, 13.67]]}, "notes_on_the_results": {"known_limit": "Where our DFT code holds a lanthanide's 4f shell in the core, it uses pslibrary's PAW files with an added f projector. That projector was set by agreement with VASP, so a repeat in VASP isn't wholly independent. "}, "run_times": ["melt and quench of 2 cells with the learned potential PET-MAD, 64 runs (174 atoms): 2,247 to 5,195 s each on 4 vCPUs (AMD EPYC, Intel Xeon).", "r²SCAN relaxation in our DFT code, 128 runs (174 atoms): 154 to 872 s each on 16 vCPUs (AMD EPYC, Intel Xeon).", "HSE06 single point in our DFT code, 4 runs (174 atoms): 819 to 1,365 s each on 16 vCPUs (AMD EPYC, Intel Xeon)."]}